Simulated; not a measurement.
{"formula": "K2AgGa3F12", "space_group": "R-3m", "property": "refractive index and optical absorption", "method": {"name": "r²SCAN by independent particles, moved to HSE06's gap, without excitons, local fields, phonons or spin–orbit coupling", "program": "dft", "known_error": "In our tests on 54 crystals with direct gaps over 1.2 eV, it missed the refractive index measured below the gap by 3% on average, while Abbe numbers were about a quarter too high, and absorption near the edge was often only half the measured."}, "notes": ["The onsets rest on HSE06's gap, which is too narrow in such halides, and leave out excitons, which lower a real edge and so take back part of that error. In our tests on five, that gap lay from 1.5 eV under the measured edge of absorption to 0.3 above it.", "The remaining notes are on the crystal's structure and ground state.", "r²SCAN puts Cu's and Ag's filled d levels too high, so such a compound's gap is typically 1 to 2 eV too narrow, and can close."], "caution": "Some of these results are doubtful; see the notes after them.", "structure": {"cell": {"a": 7.3, "c": 16.916}, "sites": [["K", "6c", 0, 0, 0.3798], ["Ag", "3a", 0, 0, 0], ["Ga", "9d", 0.5, 0, 0.5], ["F", "18h", 0.129, 0.871, 0.1553], ["F", "18h", 0.1504, 0.8496, 0.726]], "relaxed_in": "r²SCAN", "starting_structure": "a calculated one from the Alexandria database"}, "values": {"refractive_index_at_long_wavelengths": 1.44, "electronic_permittivity": 2.07, "refractive_index_at_589_nm": 1.45, "refractive_index_at_589_nm_by_polarisation": {"across c": 1.44, "along c": 1.46}, "birefringence_at_long_wavelengths": 0.013, "birefringence_at_589_nm": 0.013, "abbe_number": 88, "onset_of_direct_absorption_at_1_per_μm_eV": 7.09, "onset_above_band_gap_eV": 2.11, "onset_of_direct_absorption_at_10_per_μm_eV": 8.35, "direct_absorption_at_589_nm_per_μm": 0, "efficiency_of_an_ideal_solar_cell_0.5_μm_thick_by_direct_absorption_percent": 0.0}, "ground_state": {"method": "r²SCAN", "program": "dft", "energy_above_hull_meV_per_atom": 18, "magnetic_order": "none"}, "notes_on_the_results": {"notes": ["Every transition is moved up by 1.51 eV, which makes the least direct gap 4.99 eV, as in HSE06. That is also its band gap.", "The transition across r²SCAN's least direct gap, at Γ, is forbidden or nearly so: its Kane energy 2|p|²/m is under 0.01 eV. The first transition at that point whose mean Kane energy is 1 eV or more lies 2.71 eV higher.", "Direct absorption that is under 1 per μm, but can still matter in a thick piece, begins at the least direct gap of 4.99 eV.", "Some polarisation reaches 1 per μm at 6.36 eV, but from 6.52 to 7.07 eV none does, and only at 7.17 eV do they all. By axis, it is first reached at 6.36 eV across c and 7.17 eV along c. In between, the strongest absorption falls back to 0.23 per μm, at 6.86 eV.", "Up to 12 eV, the mean ε₂, smoothed by 0.1 eV, has peaks of 0.83 at 9.5 eV and 1.4 at 11.3 eV.", "Spin–orbit coupling, which is left out, narrows the least direct gap by 0.15 eV, and may move the onsets by as much.", "A weaker band lies below the main absorption, and the onset at 1 per μm may be either's."]}, "run_times": {"this_property": ["HSE06 single point with band energies (18 atoms, 3×3×3 k-mesh, bands at 3 k-points): 19 s on 16 vCPUs (AMD EPYC).", "r²SCAN single point with independent-particle optics (18 atoms, 4×4×4 k-mesh, 136 bands, k·p interpolation between the k-points): 32 s on 4 vCPUs (AMD EPYC).", "r²SCAN single point with independent-particle optics (18 atoms, 4×4×4 k-mesh, 1 k-point for the optics, 29 empty bands): 11 s on 4 vCPUs (AMD EPYC).", "Together these used 7.9 vCPU-minutes."]}}